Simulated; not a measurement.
{"formula": "TlAuSnS3", "space_group": "P2_1/m", "property": "band gap", "method": {"name": "HSE06, without phonons or spin–orbit coupling, but for the values that name the coupling", "program": "dft", "known_error": "In our tests on 150 semiconductors to which it gave 1 to 4 eV, HSE06 missed the measured gap by 0.3 eV on average, and was up to about 1 eV too narrow in ionic ones."}, "notes": ["HSE06's band edges were sought on its k-mesh, at points where the ground state's bands lie at or near their edges, and where its own levels pointed to a narrower gap. So a place that symmetry doesn't fix is usually taken from those bands, and is only rough.", "The change that spin–orbit coupling makes to the gap is from HSE06 made self-consistent with it.", "In our tests on 16 gaps under 4 eV, HSE06 with the coupling was 0.2 eV narrower than measured on average, and it can be 1 eV narrower in an ionic crystal.", "Coordinates of k are in the reciprocal axes of the conventional cell."], "values": {"band_gap_eV": 1.33, "gap_type": "indirect", "valence_top_at": "near k = (0, 0.14, 0)", "conduction_bottom_at": "near k = (0, 0.4, 0)", "least_direct_gap_eV": 1.83, "least_direct_gap_at": "near k = (0.08, 0, 0.33)", "band_gap_with_spin_orbit_eV": 1.24, "least_direct_gap_with_spin_orbit_eV": 1.71}, "structure": {"cell": {"a": 8.799, "b": 3.796, "c": 9.777, "beta": 111.12}, "sites": [["Tl", "2e", 0.2048, 0.25, 0.1793], ["Au", "2e", 0.5549, 0.25, 0.9021], ["Sn", "2e", 0.8442, 0.25, 0.3383], ["S", "2e", 0.3558, 0.25, 0.67], ["S", "2e", 0.8173, 0.25, 0.0769], ["S", "2e", 0.9328, 0.25, 0.6181]], "relaxed_in": "r²SCAN+rVV10", "starting_structure": "a calculated one from the Open Quantum Materials Database"}, "ground_state": {"method": "r²SCAN+rVV10", "program": "dft", "energy_above_hull_meV_per_atom": 55, "band_gap_eV": 0.92, "band_gap_with_spin_orbit_eV": 0.86, "magnetic_order": "none"}, "run_times": {"this_property": ["HSE06 single point with band energies, 2 runs (12 atoms): 8 s (18 k-points, bands at 4 k-points) and 46 s (63 k-points, bands at 12 k-points) on 16 vCPUs.", "HSE06+SOC single point with band energies (12 atoms, 18 k-points, bands at 4 k-points): 2.5 min on 16 vCPUs (Intel Xeon).", "Together these used 55 vCPU-minutes."]}}